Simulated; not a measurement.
{"formula": "Ho5Au2Bi", "space_group": "I4/mcm", "property": "Bader charges", "method": {"name": "r²SCAN, with Bader's analysis of the density", "program": "our DFT code", "known_error": "In our tests on ten compounds of lanthanides with 4f in the core, our DFT code's charge on the lanthanide was 0.03 to 0.08 e higher than VASP's, and no other element's differed by more."}, "notes": ["Sites are numbered by element in the order of the structure's list, and are given only where an element's atoms differ by 0.05 e or more.", "A Bader charge is not an oxidation state: in a salt it's usually smaller, and in an alloy it also counts how the atoms share the space.", "Our own script averages the atoms' charges, and gives any maximum of the density on a bond between two like atoms of a non-metal or metalloid to those atoms.", "Electrons between the atoms, as in an electride, count as an atom's unless the density has a maximum there.", "The values leave out spin–orbit coupling.", "The remaining notes are on the crystal's structure and ground state.", "Ho is calculated as trivalent, with its 4f electrons held in the core, so their moment and levels are left out. Its PAW file is pslibrary's, regenerated with an added f projector that was set by agreement with VASP.", "The ground state's values with spin–orbit coupling are our DFT code's without it, plus the changes that VASP finds in r²SCAN, since our DFT code can't add it with our PAW files that hold 4f electrons in the core."], "structure": {"cell": {"a": 8.053, "c": 12.989}, "sites": [["Ho", "4c", 0, 0, 0], ["Ho", "16l", 0.1542, 0.6542, 0.1398], ["Au", "8h", 0.3618, 0.8618, 0], ["Bi", "4a", 0, 0, 0.25]], "relaxed_in": "r²SCAN", "starting_structure": "a calculated one from the Materials Project"}, "values": {"mean_charges_e": {"Ho": 1.34, "Au": -2.31, "Bi": -1.96}, "charges_of_unlike_sites_e": {"Ho1": 1.49, "Ho2": 1.3}, "mean_basin_volumes_Å3": {"Ho": 20.0, "Au": 33.5, "Bi": 42.4}, "electrons_outside_the_atoms_per_formula_unit": null}, "ground_state": {"method": "r²SCAN", "program": "our DFT code", "energy_above_hull_meV_per_atom": 11, "magnetic_order_without_4f_moments": "none"}, "notes_on_the_results": {"notes": ["The density has maxima away from the nuclei, whose electrons belong to no atom.", "Some maxima of the density away from the nuclei are so faint that a small change of the density could remove them, so we give no value for the electrons outside the atoms. Summed over a formula unit's atoms, the charges equal the number of those electrons, so the mean charges share that doubt.", "The remaining notes are on the crystal's structure and ground state.", "In r²SCAN the crystal came out without moments, but a metal with much Ho can have a lower state with weak 5d moments, as the element has. Its formation energy, and any height above the hull, would then be slightly too high."]}, "run_times": {"this_property": ["Our DFT code, r²SCAN single point with Bader charges (16 atoms, 6×6×6 k-mesh): 81 s on 4 vCPUs (AMD EPYC)."]}}